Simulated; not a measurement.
{"film": "amorphous In–Ga oxide (In:Ga = 3:1)", "defect": "an oxygen vacancy", "method": "Plane-wave PAW DFT in VASP 6.6.1, with the potentials In_d, Ga_d_GW, Zn, O and H, at 450 eV, in a periodic amorphous cell of about 72 metal atoms, made self-consistent at the one k-point (¼, ¼, ¼). Each run begins with a rough one in PBEsol, which in a charged cell gives a BRMIX warning, as it starts from neutral atoms. Every run is a single point at a structure that r²SCAN relaxed in our DFT code, in a cell that a learned potential had quenched. A defect's structure is a minimum from a search about one site. It needn't be the lowest there, nor its charge the stable one. The cell has one defect for about 100 O, and a uniform background cancels any charge. Its O are matched to the perfect film's by the least movement, which also names any vacant site, and a distance from the defect is from the nearest of that site and its H. The O K edge is the absorption of X-rays by one O's 1s electron, in the dipole approximation, as the mean of three polarisations. The cell is made self-consistent, without spin, with a whole 1s electron or half of one taken from that O and from the cell, in the meta-GGA r²SCAN or LAK. With that density held, the empty levels are found at four special k-points. A line's energy is its level, plus the cost in total energy of the whole hole in the same functional, plus one constant for each method, which puts crystalline ZnO's highest peak at 537.6 eV, the median of seven published spectra, which span 1.1 eV. Lines are Gaussians, 1 eV wide at half height, and there are no vibrations or excitations of a second electron. Everything is for 528 to 548 eV. The edge is where the cross-section first reaches 0.25 Mb, the mean energy is weighted by it, and a peak is a maximum that stands out by 3% of the highest. An initial-state shift is the depth of r²SCAN's 1s level with no hole, less the mean in the perfect cell. For that, the levels of the half of the atoms that lie furthest from the defect are aligned with the perfect cell's. The O is the hydroxyl's, or at a vacancy the one within 4 Å whose level the vacancy changes most, up or down. It's compared with the O at the same site of the perfect film. A film's spectrum would be the mean over all its O. The initial-state shifts aren't corrected for the charged defect's periodic images or background. In, Ga and Zn count as bonded to O within 2.65, 2.35 and 2.5 Å, and to H within 2.45, 2.2 and 2.25, and H to O within 1.3.", "film's_making": "The film is modelled by 8 cubic, periodic and stoichiometric cells of 180 atoms, with no surface and no hydrogen of their own. A learned potential cooled each from a melt, at 10 K/ps from 1,900 to 700 K, at no pressure. r²SCAN relaxed the cells to zero pressure, though a cube keeps a shear stress of about 1 GPa, and aged them: it put a vacancy (neutral, and +2) or a proton at each O, or a hydride beside each metal atom, relaxed, undid that and relaxed again, and kept any form that was over 0.04 eV lower with no O–O or metal–metal bond. A wider search can still find lower ones. A sputtered or ALD film isn't made so, and its structure may differ.", "known_errors": "At three sites in r²SCAN with a whole hole, a 3×3×3 mesh in place of the four k-points changed the cross-section by 1% on average, and moved the edge and peaks by at most 0.1 eV, though a faint peak can come or go. No larger cell was tried, and no second code has repeated a spectrum.", "lab_check": "Six measured peaks of crystalline β-Ga₂O₃, In₂O₃ and Mg(OH)₂ were compared with our nearest ones. On the scale that we had fixed beforehand, from the highest peaks of ZnO and MgO, r²SCAN's with a whole hole were 1.0 eV off on average, or 30% of the peaks' spacing, which misses our bar of 15%. That matched different peaks of MgO, so after seeing the spectra we set the scale here on ZnO alone. On it the miss is 0.5 eV (15%) with a whole hole in either functional, which is no fresh test. Half a hole does as well on the oxides, but gives no separate first peak in the hydroxide. The heights weren't checked, and we found no measured spectrum of a film like these or of a defect.", "series": "O K edges: oxygen vacancies in amorphous In–Ga oxide (In:Ga = 3:1)", "cell": {"name": "cell 5, site 78", "atoms_with_no_defect": "In54 Ga18 O108", "side_Å": 13.21, "film's_density_g/cm³": 6.51}, "charge": "+2", "metals_about_the_vacant_site_in_the_perfect_film": "In3Ga", "atoms_within_4_Å_of_the_defect_or_described_below,_by_their_numbers_in_this_cell,_xyz_in_Å": "the vacant site: 0.00 0.00 0.00; O 149: -0.98 0.35 -1.54; O 132: 0.38 -1.94 -0.12; In 38: 1.06 -0.56 -1.60; In 11: -1.58 -1.27 -0.03; Ga 67: 1.23 1.13 1.42; O 112: 0.20 2.25 0.29; O 145: 2.46 0.45 -0.02; In 41: -1.78 1.88 -0.30; O 77: -0.02 0.39 2.61; O 110: -2.66 0.26 0.86; O 160: 2.27 -0.43 2.47; O 148: 2.04 1.07 -2.71; O 137: 0.01 -1.72 -3.19; O 155: -2.35 -2.18 -1.75; Ga 66: 3.42 -0.83 1.04; Ga 64: 0.73 -1.25 3.43; In 7: -1.83 -0.64 -3.29; O 86: 2.70 -1.48 -2.34; O 105: -2.44 -2.73 1.28; In 25: 1.52 -3.56 0.62; O 92: 2.37 2.42 2.12", "O": "atom 145", "is": "the most changed O within 4 Å", "neighbours_(and_how_many_O_each_metal_has)": "Ga at 1.92 Å (4 O), Ga at 2.00 Å (5 O), In at 2.32 Å (6 O), In at 2.34 Å (6 O)", "from_the_defect_Å": 2.5, "in_the_perfect_film": "Ga at 1.88 Å (4 O), Ga at 2.15 Å (6 O), In at 2.18 Å (6 O), In at 2.38 Å (6 O)", "moved_from_there_Å": 0.21, "initial-state_shift_in_r²SCAN_eV": 0.6, "of_which_the_change_from_the_perfect_film_eV": 0.39, "absorption_in_the_perfect_film": {"cross-section_in_Mb_at_every_0.5_eV_from_528_eV": {"r²SCAN, whole hole": "0.00 0.00 0.00 0.00 0.00 0.01 0.04 0.11 0.23 0.41 0.71 0.93 1.03 1.12 1.09 0.85 0.61 0.56 0.60 0.66 0.79 0.84 0.77 0.65 0.56 0.59 0.65 0.60 0.48 0.41 0.37 0.32 0.27 0.24 0.23 0.22 0.22 0.24 0.28 0.32 0.34", "r²SCAN, half a hole": "0.00 0.00 0.00 0.00 0.01 0.03 0.08 0.15 0.25 0.42 0.61 0.80 0.96 1.12 1.22 1.03 0.79 0.70 0.69 0.80 0.91 0.98 0.93 0.77 0.75 0.87 0.91 0.78 0.62 0.53 0.46 0.39 0.34 0.30 0.27 0.25 0.26 0.29 0.32 0.35 0.38", "LAK, whole hole": "0.00 0.00 0.00 0.00 0.00 0.01 0.04 0.11 0.23 0.42 0.72 0.92 1.00 1.09 1.07 0.83 0.59 0.54 0.57 0.62 0.73 0.80 0.75 0.63 0.54 0.56 0.62 0.59 0.49 0.41 0.37 0.33 0.28 0.24 0.23 0.22 0.22 0.23 0.27 0.31 0.34"}, "peaks_in_eV_(and_Mb)": {"r²SCAN, whole hole": "534.7 (1.13), 538.4 (0.84), 541.0 (0.65)", "r²SCAN, half a hole": "534.9 (1.22), 538.6 (0.98), 540.8 (0.92)", "LAK, whole hole": "534.7 (1.11), 538.5 (0.80), 541.1 (0.62)"}, "edge_eV": {"r²SCAN, whole hole": 532.08, "r²SCAN, half a hole": 531.99, "LAK, whole hole": 532.06}, "mean_energy_eV": {"r²SCAN, whole hole": 538.28, "r²SCAN, half a hole": 538.55, "LAK, whole hole": 538.28}}, "absorption_with_the_defect": {"cross-section_in_Mb_at_every_0.5_eV_from_528_eV": {"r²SCAN, whole hole": "0.00 0.00 0.00 0.00 0.00 0.00 0.02 0.07 0.21 0.48 0.86 1.14 1.21 1.09 0.89 0.69 0.55 0.59 0.66 0.71 0.76 0.79 0.79 0.70 0.56 0.47 0.47 0.47 0.44 0.44 0.43 0.39 0.35 0.32 0.31 0.29 0.28 0.28 0.30 0.32 0.34", "r²SCAN, half a hole": "0.00 0.00 0.00 0.00 0.00 0.02 0.06 0.13 0.26 0.46 0.71 0.94 1.13 1.30 1.20 0.87 0.67 0.68 0.74 0.81 0.87 0.95 1.00 0.90 0.71 0.66 0.67 0.61 0.57 0.57 0.52 0.45 0.42 0.40 0.37 0.33 0.31 0.32 0.34 0.36 0.39", "LAK, whole hole": "0.00 0.00 0.00 0.00 0.00 0.00 0.02 0.08 0.23 0.51 0.90 1.15 1.18 1.02 0.83 0.66 0.55 0.57 0.63 0.68 0.72 0.75 0.75 0.67 0.54 0.45 0.45 0.46 0.43 0.42 0.43 0.41 0.36 0.33 0.31 0.29 0.27 0.28 0.29 0.31 0.32"}, "peaks_in_eV_(and_Mb)": {"r²SCAN, whole hole": "533.9 (1.22), 538.7 (0.80)", "r²SCAN, half a hole": "534.6 (1.31), 539.0 (1.00)", "LAK, whole hole": "533.8 (1.20), 538.7 (0.75)"}, "edge_eV": {"r²SCAN, whole hole": 532.1, "r²SCAN, half a hole": 531.97, "LAK, whole hole": 532.06}, "mean_energy_eV": {"r²SCAN, whole hole": 538.34, "r²SCAN, half a hole": 538.57, "LAK, whole hole": 538.32}}, "change_from_the_perfect_film_eV": {"edge": {"r²SCAN, whole hole": 0.02, "r²SCAN, half a hole": -0.02, "LAK, whole hole": -0.01}, "mean energy": {"r²SCAN, whole hole": 0.06, "r²SCAN, half a hole": 0.02, "LAK, whole hole": 0.05}}, "run_times": ["r²SCAN ground state, with core levels and field gradients, in VASP, 2 runs (179 to 180 atoms): 562 to 904 s each on 16 vCPUs (AMD EPYC).", "r²SCAN single point with a core hole, and its absorption at that density, in VASP, 2 runs (179 to 180 atoms): 1,814 to 2,784 s each on 16 vCPUs (AMD EPYC).", "r²SCAN single point with half a core hole, and its absorption at that density, in VASP, 2 runs (179 to 180 atoms): 2,678 to 3,027 s each on 16 vCPUs (AMD EPYC).", "LAK single point with a core hole, and its absorption at that density, in VASP, 2 runs (179 to 180 atoms): 2,956 to 2,979 s each on 16 vCPUs (AMD EPYC, Intel Xeon).", "LAK ground state, with core levels and field gradients, in VASP, 2 runs (179 to 180 atoms): 850 to 1,007 s each on 16 vCPUs (AMD EPYC, Intel Xeon)."]}